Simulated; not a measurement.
{"formula": "RuTe2", "space_group": "Pa-3", "property": "Seebeck coefficient against doping and temperature", "of": {"carriers": "holes"}, "method": {"name": "Boltzmann equation at a constant relaxation time, on HSE06's bands with spin–orbit coupling", "program": "The DFT code and BoltzTraP2 26.3.1", "known_error": "In our tests on 16 doped crystals with gaps under 1 eV in r²SCAN, it missed 66 measured coefficients by 20 μV/K in the median, and nine in ten by under 70. Our tests had bands that were fitted to HSE06's levels at fewer k-points."}, "notes": ["Each mass is that of one parabolic band with as many holes and the same conductivity or Seebeck coefficient. Those are of the holes alone, and count the undoped crystal's own among them.", "While one sign of carrier conducts, the coefficient depends on how the relaxation time changes with energy, and not on its length. The second set of values has scattering in proportion to the density of states, which in doped crystals missed measurements by more, nearly always falling short, and sometimes had the wrong sign.", "Doping only moves the Fermi level in the static crystal's bands, which is crude at 10²¹ per cm³. Phonon drag and polarons are left out, and whether the crystal can be so doped or so heated isn't calculated.", "The remaining notes are on the crystal's structure and ground state.", "A real form can lie above another if it is made at high pressure or temperature. DFT can also misrank two forms, as r²SCAN puts rutile above anatase, and hcp Co above bcc."], "caution": "Some of these results are doubtful; see the notes after them.", "structure": {"cell": {"a": 6.442}, "sites": [["Ru", "4a", 0, 0, 0], ["Te", "8c", 0.3734, 0.3734, 0.3734]], "relaxed_in": "r²SCAN", "starting_structure": "a measured one from the Crystallography Open Database"}, "values": {"net_doping_per_cm3": [1e+18, 1e+19, 1e+20, 1e+21], "seebeck_coefficient_microvolt_per_K": {"300 K": [653, 455, 262, 101], "600 K": [702, 554, 358, 172], "900 K": [-169, 424, 407, 217]}, "seebeck_coefficient_with_scattering_by_density_of_states_microvolt_per_K": {"300 K": [586, 389, 196, 29], "600 K": [-228, 462, 288, 104], "900 K": [-388, -416, 249, 157]}, "conductivity_over_relaxation_time_1e18_per_ohm_m_s": {"300 K": [0.037, 0.36, 3.5, 26], "600 K": [0.023, 0.22, 2.1, 18], "900 K": [0.15, 0.18, 1.5, 13]}, "undoped_seebeck_coefficient_microvolt_per_K": {"600 K": -314, "900 K": -244}, "undoped_seebeck_coefficient_with_scattering_by_density_of_states_microvolt_per_K": {"600 K": -573, "900 K": -368}, "undoped_conductivity_over_relaxation_time_1e18_per_ohm_m_s": {"600 K": 0.0099, "900 K": 0.18}, "undoped_carriers_of_each_sign_per_cm3": {"600 K": 9.1e+16, "900 K": 1.9e+18}, "fermi_level_below_the_valence_band_top_eV": {"300 K": [-0.13, -0.07, -0.01, 0.07], "600 K": [-0.34, -0.22, -0.1, 0.03], "900 K": [-0.5, -0.39, -0.21, -0.03]}, "conductivity_mass_in_electron_masses": {"300 K": [0.77, 0.77, 0.8, 1.1], "600 K": [1.3, 1.3, 1.3, 1.6], "900 K": [1.9, 1.9, 1.9, 2.1]}, "seebeck_mass_in_electron_masses": {"300 K": [3.4, 3.4, 3.5, 3.6], "600 K": [3.7, 3.7, 3.7, 3.8], "900 K": [3.7, 3.7, 3.7, 3.7]}, "highest_power_factor_over_relaxation_time_1e10_W_per_m_K2_s": {"300 K": 31, "600 K": 53, "900 K": 63}, "doping_at_that_power_factor_per_cm3": {"300 K": 4e+20, "600 K": 9e+20, "900 K": 1e+21}, "seebeck_coefficient_at_that_power_factor_microvolt_per_K": {"300 K": 161, "600 K": 178, "900 K": 217}, "gap_of_these_bands_eV": 0.72}, "ground_state": {"method": "r²SCAN", "program": "dft", "energy_above_hull_meV_per_atom": 11, "magnetic_order": "none"}, "notes_on_the_results": {"notes": ["HSE06's levels were calculated at every k-point. A rough fit to them, from r²SCAN's bands, served only to choose the first of those k-points.", "The bands have a gap of 0.72 eV, against a gap of 0.28 eV in r²SCAN with spin–orbit coupling.", "Within 0.3 eV of their top, the valence bands have maxima at a point near k = (0.37, 0, 0.35) (12 valleys), at a point near k = (0.32, 0, 0) (6 valleys, 0.15 eV lower), at a point near k = (0.5, 0.38, 0) (6 valleys, 0.19 eV lower), at a point near k = (0.23, 0.23, 0.23) (8 valleys, 0.20 eV lower) and further off at other points. Here k is in the reciprocal axes of the conventional cell. Valleys with a barrier of under 15 meV between them count as one. Where two bands cross, the interpolation can make the crossing look like a valley.", "The sums count the calculated bands' states within 1.2 eV of the band edges, with BoltzTraP2's limit on the Fermi function's argument (fd._FD_XMAX) set to 60. For the second set, our script finds the mean squared velocity at each energy in bins of 0.005 meV, on up to eight randomly shifted k-meshes.", "BoltzTraP2 interpolated the bands from 153 k-points that symmetry leaves distinct, and misses further points near the edges by about 3 meV. As a check, the sums were repeated with those further points in the interpolation, with other random shifts. That changes the given tables of Seebeck coefficients and conductivities by 2% or less, with a coefficient's size taken as at least 86 μV/K and at most 500.", "The undoped crystal's own electrons and holes change the coefficient by 10 μV/K or more up to 10¹⁸ per cm³ at 600 K and up to 10¹⁹ at 900 K, and the second set's often at heavier doping and lower temperature too. Those values, of which some even have their sign reversed, hang on the gap, and on giving electrons and holes the same relaxation time.", "The undoped values hang on the gap, and the coefficient above all on the assumption that electrons and holes have the same relaxation time. At 600 K they hold only for a perfect crystal, since a real one's defects can outnumber so few carriers. At 300 K so few carriers cross the gap that they aren't given.", "The highest power factor is sought among the dopings of 10¹⁷ to 10²¹ per cm³ that give the coefficient the carriers' own sign, and leave the Fermi level within 0.5 eV of the gap. At 900 K it is still rising at one of those limits.", "The remaining notes are on the crystal's structure and ground state.", "The crystal lies 11 meV per atom above another structure of this formula, a measured one (COD 1528256) in space group Pnnm.", "In r²SCAN, a gap as narrow as this crystal's is often half the real one, or less."]}, "run_times": {"this_property": ["r²SCAN+SOC single point with band energies, 7 runs (12 atoms, 5×5×5 k-mesh): from 8 s (bands at 1 k-point) to 43 s (bands at 79 k-points) on 16 vCPUs (AMD EPYC), summing to 2.5 min.", "Gaussian-process model of a hybrid's correction to the bands, 4 runs: 1 to 2 s each on 4 vCPUs, summing to 7 s.", "HSE06+SOC single point with band energies, 7 runs (12 atoms, 3×3×3 k-mesh, bands at 6 k-points, light settings): 35 to 63 s each on 32 vCPUs (AMD EPYC), summing to 6.2 min.", "HSE06+SOC single point with band energies, 6 runs (12 atoms, 3×3×3 k-mesh, light settings): from 3.7 min (bands at 33 k-points) to 12 min (bands at 32 k-points) on 32 vCPUs (Intel Xeon), summing to 49 min.", "BoltzTraP2, band interpolation and Boltzmann transport, 2 runs (12 atoms, 11 bands): 17 s (153 irreducible k-points) and 26 s (181 irreducible k-points) on 4 vCPUs (Intel Xeon).", "BoltzTraP2, band interpolation and search for valleys (12 atoms, 11 bands, 153 irreducible k-points): 4 s on 4 vCPUs (Intel Xeon).", "Together these used 30 vCPU-hours."]}}